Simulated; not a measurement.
{"formula": "Ba4As3", "space_group": "I-43d", "property": "a calculation that gave no result", "of": {"calculation": "the spins' linear response", "settings": {"transition": "Curie", "functional": "r2SCAN"}}, "method": {"name": "the spins' linear response, for the crystal as relaxed in r²SCAN+rVV10", "program": "dft"}, "caution": "The crystal's structure or ground state is in some doubt; see the notes after the results.", "structure": {"cell": {"a": 9.913}, "sites": [["Ba", "16c", 0.0712, 0.0712, 0.0712], ["As", "12a", 0.375, 0, 0.25]], "relaxed_in": "r²SCAN+rVV10", "starting_structure": "a calculated one from the Materials Project"}, "ground_state": {"method": "r²SCAN+rVV10", "program": "dft", "energy_above_hull_meV_per_atom": 42, "magnetic_order": "ferromagnetic", "kind_of_order_is_decided_in_this_method": false}, "notes_on_the_results": {"notes": ["The calculation in r²SCAN gave no ordering temperature. In this calculation the moments die, so there is nothing to couple.", "The remaining notes are on the crystal's structure and ground state.", "DFT often gives a metal weak moments that the real one lacks, so this one's may not be real."]}, "run_times": {"this_calculation": ["r²SCAN single point (14 atoms, 32 k-points, spin-polarised, light settings): 27 s on 4 vCPUs (Intel Xeon)."]}}